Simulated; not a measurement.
{"material": "amorphous Nd₁O₁.₀₉N₀.₂₇ on GaN", "family": "amorphous insulators on GaN and silicon carbide", "design": {"channel": "GaN", "host": "Nd", "guest": null, "share": 0.4, "nitrogen": 0.2}, "what": "one periodic stack of amorphous Nd₁O₁.₀₉N₀.₂₇ and GaN(0001), with two interfaces", "formula": "Ga120Nd41H18N133O51", "method": "Quenched from the melt with the learned potential PET-MAD, and partly relaxed in r²SCAN (our DFT code) with the channel's inner planes held. The barriers use this stack's line-up, HSE06 edges for the channel, and dielectric-dependent PBE0 edges for the vibrating glass. The channel is two mirrored halves, whose backs are capped with hydrogen and face each other across a gap.", "check_against_measurements": {"summary": "Barriers for holes were compared with 18 photoemission values from three groups, mostly of simple oxides on GaN. A change of insulator within one group's values was 0.63 eV off, against 1.03 eV for predicting no change, but among the metal oxides alone it was hardly better than predicting no change. Barriers for electrons failed the same check (1.6 eV off, no better than no change), and oxynitrides, the interface's own dipole and the other properties are unchecked.", "properties": {"barrier for holes": {"bar": "missed, with an error in a change of 0.63 eV, where 0.5 was allowed and predicting no change gives 1.03", "least_change_taken_as_resolved": "0.65 eV"}}, "failed": {"barrier for electrons": "an error in a change of 1.63 eV, against a bar of 0.50 and 1.60 for predicting no change"}}, "known_limit": "Against 12 measured cases on GaN and SiC, ten of this method's conduction edges were within about 0.8 eV, as often high as low. MgO's was about 3 eV too low, and that of an oxide of Al and Ti 1.5 eV too high. So a change in the barrier for electrons between insulators was no better than predicting none. Where our DFT code holds a lanthanide's 4f shell in the core, it uses pslibrary's PAW files with an added f projector. That projector was set by agreement with VASP, so a repeat in VASP isn't wholly independent.", "caveats": ["The learned potential treated Nd as La. DFT has Nd with its 4f shell in the core, so the edges leave out any 4f levels.", "By our own rule, a cell is partly crystallised if its cations' strongest Bragg peak is over half a perfect crystal's. Glassy ones have 0.15 to 0.4 of it, and some lie between.", "The hybrid's gaps of these glasses can miss those of real films by about 2 eV either way. Silica's is 9.9 eV against a measured 8.9 (Afanas'ev and Stesmans, 2000), and MgO's barriers on GaN are 2.3 eV for holes and 0.1 for electrons, against a measured 1.2 and 2.8 (Supardan and colleagues, 2019)."], "caution": "Some of these results are doubtful; see the notes after them.", "quench_ps": 13.8, "partly_crystallised": false, "strongest_bragg_peak_of_the_cations": 0.497, "barriers_ev": {"electrons": 0.825, "holes": -0.617}, "r2scan_gap_at_one_k_point_ev": 1.52, "largest_force_left_ev_angstrom": 0.401, "structure_from_learned_potential": {"lattice_angstrom": [[9.567, 5.524, 0.0], [-9.567, 5.524, 0.0], [0.0, 0.0, 49.875]], "sites_fractional": [["Ga", 0.0252, 0.5043, 0.5652], ["Ga", 0.164, 0.8331, 0.5509], ["Ga", 0.0002, 0.9998, 0.5649], ["Ga", 0.1698, 0.3259, 0.5662], ["Ga", 0.3167, 0.6516, 0.5634], ["Ga", 0.3436, 0.1542, 0.5635], ["Ga", 0.5001, 0.5116, 0.5626], ["Ga", 0.6432, 0.7989, 0.5663], ["Ga", 0.4866, 0.0046, 0.5631], ["Ga", 0.6751, 0.3347, 0.5638], ["Ga", 0.8382, 0.6622, 0.5607], ["Ga", 0.8218, 0.1513, 0.5642], ["N", 0.1664, 0.6684, 0.5458], ["N", 0.331, 0.9966, 0.5446], ["N", 0.1734, 0.1617, 0.5517], ["N", 0.3266, 0.4924, 0.5492], ["N", 0.4902, 0.8303, 0.5535], ["N", 0.5034, 0.337, 0.5525], ["N", 0.6727, 0.6612, 0.5474], ["N", 0.8226, 0.9828, 0.5525], ["N", 0.6614, 0.1623, 0.5502], ["N", 0.8472, 0.4963, 0.551], ["N", 0.9979, 0.8357, 0.5488], ["N", 0.998, 0.3218, 0.5527], ["Ga", 0.1665, 0.664, 0.5079], ["Ga", 0.3356, 0.0022, 0.5071], ["Ga", 0.168, 0.1665, 0.5118], ["Ga", 0.3319, 0.498, 0.5105], ["Ga", 0.4988, 0.8332, 0.512], ["Ga", 0.5009, 0.3348, 0.5117], ["Ga", 0.667, 0.6666, 0.5095], ["Ga", 0.8313, 0.9968, 0.5121], ["Ga", 0.6666, 0.1665, 0.5108], ["Ga", 0.8358, 0.4989, 0.5113], ["Ga", 0.9965, 0.8342, 0.5091], ["Ga", 0.0001, 0.3315, 0.5121], ["N", 0.0, 0.5, 0.4976], ["N", 0.1667, 0.8333, 0.4976], ["N", 0.0, 0.0, 0.4976], ["N", 0.1667, 0.3333, 0.4976], ["N", 0.3333, 0.6667, 0.4976], ["N", 0.3333, 0.1667, 0.4976], ["N", 0.5, 0.5, 0.4976], ["N", 0.6667, 0.8333, 0.4976], ["N", 0.5, 0.0, 0.4976], ["N", 0.6667, 0.3333, 0.4976], ["N", 0.8333, 0.6667, 0.4976], ["N", 0.8333, 0.1667, 0.4976], ["Ga", 0.0, 0.5, 0.4584], ["Ga", 0.1667, 0.8333, 0.4584], ["Ga", 0.0, 0.0, 0.4584], ["Ga", 0.1667, 0.3333, 0.4584], ["Ga", 0.3333, 0.6667, 0.4584], ["Ga", 0.3333, 0.1667, 0.4584], ["Ga", 0.5, 0.5, 0.4584], ["Ga", 0.6667, 0.8333, 0.4584], ["Ga", 0.5, 0.0, 0.4584], ["Ga", 0.6667, 0.3333, 0.4584], ["Ga", 0.8333, 0.6667, 0.4584], ["Ga", 0.8333, 0.1667, 0.4584], ["N", 0.1667, 0.6667, 0.4456], ["N", 0.3333, 1.0, 0.4456], ["N", 0.1667, 0.1667, 0.4456], ["N", 0.3333, 0.5, 0.4456], ["N", 0.5, 0.8333, 0.4456], ["N", 0.5, 0.3333, 0.4456], ["N", 0.6667, 0.6667, 0.4456], ["N", 0.8333, 1.0, 0.4456], ["N", 0.6667, 0.1667, 0.4456], ["N", 0.8333, 0.5, 0.4456], ["N", 0.0, 0.8333, 0.4456], ["N", 1.0, 0.3333, 0.4456], ["Ga", 0.1667, 0.6667, 0.4063], ["Ga", 0.3333, 1.0, 0.4063], ["Ga", 0.1667, 0.1667, 0.4063], ["Ga", 0.3333, 0.5, 0.4063], ["Ga", 0.5, 0.8333, 0.4063], ["Ga", 0.5, 0.3333, 0.4063], ["Ga", 0.6667, 0.6667, 0.4063], ["Ga", 0.8333, 1.0, 0.4063], ["Ga", 0.6667, 0.1667, 0.4063], ["Ga", 0.8333, 0.5, 0.4063], ["Ga", 0.0, 0.8333, 0.4063], ["Ga", 1.0, 0.3333, 0.4063], ["N", 0.0, 0.5, 0.3935], ["N", 0.1667, 0.8333, 0.3935], ["N", 0.0, 0.0, 0.3935], ["N", 0.1667, 0.3333, 0.3935], ["N", 0.3333, 0.6667, 0.3935], ["N", 0.3333, 0.1667, 0.3935], ["N", 0.5, 0.5, 0.3935], ["N", 0.6667, 0.8333, 0.3935], ["N", 0.5, 0.0, 0.3935], ["N", 0.6667, 0.3333, 0.3935], ["N", 0.8333, 0.6667, 0.3935], ["N", 0.8333, 0.1667, 0.3935], ["Ga", 0.0, 0.5, 0.3543], ["Ga", 0.1667, 0.8333, 0.3543], ["Ga", 0.0, 0.0, 0.3543], ["Ga", 0.1667, 0.3333, 0.3543], ["Ga", 0.3333, 0.6667, 0.3543], ["Ga", 0.3333, 0.1667, 0.3543], ["Ga", 0.5, 0.5, 0.3543], ["Ga", 0.6667, 0.8333, 0.3543], ["Ga", 0.5, 0.0, 0.3543], ["Ga", 0.6667, 0.3333, 0.3543], ["Ga", 0.8333, 0.6667, 0.3543], ["Ga", 0.8333, 0.1667, 0.3543], ["N", 0.1667, 0.6667, 0.3414], ["N", 0.3333, 1.0, 0.3414], ["N", 0.1667, 0.1667, 0.3414], ["N", 0.3333, 0.5, 0.3414], ["N", 0.5, 0.8333, 0.3414], ["N", 0.5, 0.3333, 0.3414], ["N", 0.6667, 0.6667, 0.3414], ["N", 0.8333, 1.0, 0.3414], ["N", 0.6667, 0.1667, 0.3414], ["N", 0.8333, 0.5, 0.3414], ["N", 0.0, 0.8333, 0.3414], ["N", 1.0, 0.3333, 0.3414], ["H", 0.3333, 1.0, 0.321], ["H", 0.1667, 0.1667, 0.321], ["H", 0.3333, 0.5, 0.321], ["H", 0.5, 0.8333, 0.321], ["H", 0.6667, 0.6667, 0.321], ["H", 0.6667, 0.1667, 0.321], ["H", 0.8333, 0.5, 0.321], ["H", 0.0, 0.8333, 0.321], ["H", 1.0, 0.3333, 0.321], ["Ga", 0.0099, 0.5046, 0.9951], ["Ga", 0.1624, 0.832, 0.0001], ["Ga", 0.9995, 0.0061, 1.0], ["Ga", 0.1769, 0.3354, 0.0015], ["Ga", 0.3424, 0.6644, 0.9996], ["Ga", 0.3326, 0.1644, 0.0086], ["Ga", 0.5, 0.4997, 0.0005], ["Ga", 0.6676, 0.8356, 0.0087], ["Ga", 0.4957, 0.9947, 0.9987], ["Ga", 0.6643, 0.3309, 0.9968], ["Ga", 0.8336, 0.6741, 0.9971], ["Ga", 0.8298, 0.1662, 0.9992], ["N", 0.1733, 0.6685, 0.0116], ["N", 0.3319, 0.9964, 0.0132], ["N", 0.1667, 0.1653, 0.0147], ["N", 0.3382, 0.5014, 0.0144], ["N", 0.5002, 0.8348, 0.0141], ["N", 0.5017, 0.3325, 0.0129], ["N", 0.6679, 0.6674, 0.0133], ["N", 0.8336, 0.0039, 0.0138], ["N", 0.662, 0.165, 0.0118], ["N", 0.8348, 0.5024, 0.009], ["N", 0.9975, 0.8364, 0.0125], ["N", 0.0028, 0.3333, 0.0109], ["Ga", 0.1669, 0.6657, 0.0512], ["Ga", 0.3331, 0.9971, 0.053], ["Ga", 0.1649, 0.1666, 0.0537], ["Ga", 0.334, 0.5007, 0.0528], ["Ga", 0.4977, 0.8333, 0.0533], ["Ga", 0.5029, 0.3352, 0.0528], ["Ga", 0.6676, 0.6649, 0.053], ["Ga", 0.8356, 0.003, 0.0533], ["Ga", 0.666, 0.1667, 0.0513], ["Ga", 0.8345, 0.5005, 0.0501], ["Ga", 0.9993, 0.8333, 0.0517], ["Ga", 0.0002, 0.3344, 0.051], ["N", 0.0, 0.5, 0.0649], ["N", 0.1667, 0.8333, 0.0649], ["N", 0.0, 0.0, 0.0649], ["N", 0.1667, 0.3333, 0.0649], ["N", 0.3333, 0.6667, 0.0649], ["N", 0.3333, 0.1667, 0.0649], ["N", 0.5, 0.5, 0.0649], ["N", 0.6667, 0.8333, 0.0649], ["N", 0.5, 0.0, 0.0649], ["N", 0.6667, 0.3333, 0.0649], ["N", 0.8333, 0.6667, 0.0649], ["N", 0.8333, 0.1667, 0.0649], ["Ga", 0.0, 0.5, 0.1041], ["Ga", 0.1667, 0.8333, 0.1041], ["Ga", 0.0, 0.0, 0.1041], ["Ga", 0.1667, 0.3333, 0.1041], ["Ga", 0.3333, 0.6667, 0.1041], ["Ga", 0.3333, 0.1667, 0.1041], ["Ga", 0.5, 0.5, 0.1041], ["Ga", 0.6667, 0.8333, 0.1041], ["Ga", 0.5, 0.0, 0.1041], ["Ga", 0.6667, 0.3333, 0.1041], ["Ga", 0.8333, 0.6667, 0.1041], ["Ga", 0.8333, 0.1667, 0.1041], ["N", 0.1667, 0.6667, 0.117], ["N", 0.3333, 1.0, 0.117], ["N", 0.1667, 0.1667, 0.117], ["N", 0.3333, 0.5, 0.117], ["N", 0.5, 0.8333, 0.117], ["N", 0.5, 0.3333, 0.117], ["N", 0.6667, 0.6667, 0.117], ["N", 0.8333, 1.0, 0.117], ["N", 0.6667, 0.1667, 0.117], ["N", 0.8333, 0.5, 0.117], ["N", 0.0, 0.8333, 0.117], ["N", 1.0, 0.3333, 0.117], ["Ga", 0.1667, 0.6667, 0.1562], ["Ga", 0.3333, 1.0, 0.1562], ["Ga", 0.1667, 0.1667, 0.1562], ["Ga", 0.3333, 0.5, 0.1562], ["Ga", 0.5, 0.8333, 0.1562], ["Ga", 0.5, 0.3333, 0.1562], ["Ga", 0.6667, 0.6667, 0.1562], ["Ga", 0.8333, 1.0, 0.1562], ["Ga", 0.6667, 0.1667, 0.1562], ["Ga", 0.8333, 0.5, 0.1562], ["Ga", 0.0, 0.8333, 0.1562], ["Ga", 1.0, 0.3333, 0.1562], ["N", 0.0, 0.5, 0.1691], ["N", 0.1667, 0.8333, 0.1691], ["N", 0.0, 0.0, 0.1691], ["N", 0.1667, 0.3333, 0.1691], ["N", 0.3333, 0.6667, 0.1691], ["N", 0.3333, 0.1667, 0.1691], ["N", 0.5, 0.5, 0.1691], ["N", 0.6667, 0.8333, 0.1691], ["N", 0.5, 0.0, 0.1691], ["N", 0.6667, 0.3333, 0.1691], ["N", 0.8333, 0.6667, 0.1691], ["N", 0.8333, 0.1667, 0.1691], ["Ga", 0.0, 0.5, 0.2083], ["Ga", 0.1667, 0.8333, 0.2083], ["Ga", 0.0, 0.0, 0.2083], ["Ga", 0.1667, 0.3333, 0.2083], ["Ga", 0.3333, 0.6667, 0.2083], ["Ga", 0.3333, 0.1667, 0.2083], ["Ga", 0.5, 0.5, 0.2083], ["Ga", 0.6667, 0.8333, 0.2083], ["Ga", 0.5, 0.0, 0.2083], ["Ga", 0.6667, 0.3333, 0.2083], ["Ga", 0.8333, 0.6667, 0.2083], ["Ga", 0.8333, 0.1667, 0.2083], ["N", 0.1667, 0.6667, 0.2211], ["N", 0.3333, 1.0, 0.2211], ["N", 0.1667, 0.1667, 0.2211], ["N", 0.3333, 0.5, 0.2211], ["N", 0.5, 0.8333, 0.2211], ["N", 0.5, 0.3333, 0.2211], ["N", 0.6667, 0.6667, 0.2211], ["N", 0.8333, 1.0, 0.2211], ["N", 0.6667, 0.1667, 0.2211], ["N", 0.8333, 0.5, 0.2211], ["N", 0.0, 0.8333, 0.2211], ["N", 1.0, 0.3333, 0.2211], ["H", 0.3333, 1.0, 0.2416], ["H", 0.1667, 0.1667, 0.2416], ["H", 0.3333, 0.5, 0.2416], ["H", 0.5, 0.8333, 0.2416], ["H", 0.6667, 0.6667, 0.2416], ["H", 0.6667, 0.1667, 0.2416], ["H", 0.8333, 0.5, 0.2416], ["H", 0.0, 0.8333, 0.2416], ["H", 1.0, 0.3333, 0.2416], ["N", 0.8524, 0.7535, 0.7156], ["O", 0.8779, 0.5471, 0.76], ["Nd", 0.9188, 0.1581, 0.8796], ["Nd", 0.2658, 0.1615, 0.6273], ["O", 0.1894, 0.3038, 0.9081], ["Nd", 0.2263, 0.2792, 0.754], ["O", 0.1494, 0.8344, 0.9635], ["O", 0.0117, 0.137, 0.7378], ["N", 0.7638, 0.6199, 0.6584], ["O", 0.704, 0.366, 0.7064], ["O", 0.0321, 0.8161, 0.7927], ["Nd", 0.3567, 0.6982, 0.7404], ["O", 0.3946, 0.6715, 0.9639], ["N", 0.1783, 0.575, 0.5939], ["Nd", 0.6803, 0.131, 0.6969], ["O", 0.6448, 0.3123, 0.9593], ["O", 0.8547, 0.6693, 0.5971], ["O", 0.7098, 0.1426, 0.7517], ["O", 0.1258, 0.6815, 0.7092], ["O", 0.9628, 0.6986, 0.9027], ["Nd", 0.7677, 0.9573, 0.7514], ["Nd", 0.6066, 0.703, 0.9402], ["O", 0.4677, 0.9589, 0.9625], ["Nd", 0.8846, 0.5789, 0.6921], ["Nd", 0.0698, 0.565, 0.8759], ["O", 0.3898, 0.5187, 0.8294], ["N", 0.8539, 0.3362, 0.9035], ["O", 0.6871, 0.347, 0.8295], ["Nd", 0.6574, 0.2841, 0.8729], ["N", 0.2958, 0.8385, 0.764], ["Nd", 0.8444, 0.5149, 0.9372], ["O", 0.9998, 0.0458, 0.9646], ["O", 0.8594, 0.9401, 0.6558], ["O", 0.5014, 0.8701, 0.8262], ["O", 0.8036, 0.7365, 0.8334], ["Nd", 0.594, 0.7168, 0.8084], ["Nd", 0.6785, 0.7532, 0.6846], ["Nd", 0.2979, 0.8821, 0.6823], ["O", 0.2003, 0.2357, 0.7984], ["Nd", 0.4445, 0.2979, 0.8159], ["Nd", 0.6309, 0.1212, 0.9359], ["O", 0.7686, 0.98, 0.7048], ["Nd", 0.0109, 0.9768, 0.8181], ["Nd", 0.6938, 0.1283, 0.8091], ["O", 0.4212, 0.2832, 0.8629], ["N", 0.5712, 0.724, 0.7605], ["Nd", 0.9496, 0.1574, 0.6331], ["Nd", 0.3786, 0.321, 0.937], ["Nd", 0.2601, 0.067, 0.8777], ["Nd", 0.0337, 0.3034, 0.9427], ["Nd", 0.0391, 0.9139, 0.9374], ["Nd", 0.2625, 0.7341, 0.9404], ["Nd", 0.4466, 0.0738, 0.7488], ["Nd", 0.9245, 0.368, 0.7525], ["Nd", 0.1537, 0.4367, 0.8133], ["O", 0.0972, 0.619, 0.8296], ["Nd", 0.3497, 0.4737, 0.8773], ["N", 0.5589, 0.5508, 0.906], ["Nd", 0.4847, 0.3348, 0.6896], ["O", 0.6833, 0.3365, 0.6012], ["O", 0.4919, 0.0668, 0.8909], ["O", 0.7948, 0.2014, 0.6569], ["O", 0.2096, 0.9987, 0.7179], ["O", 0.8127, 0.1574, 0.9624], ["O", 0.4903, 0.1276, 0.669], ["O", 0.0079, 0.9991, 0.8672], ["N", 0.7222, 0.9065, 0.8985], ["O", 0.4397, 0.2978, 0.7405], ["O", 0.2241, 0.335, 0.9662], ["Nd", 0.5263, 0.8879, 0.8737], ["O", 0.1387, 0.175, 0.6624], ["O", 0.4332, 0.3814, 0.6434], ["O", 0.2389, 0.017, 0.8325], ["N", 0.2954, 0.672, 0.893], ["O", 0.5268, 0.501, 0.9647], ["O", 0.4711, 0.9239, 0.7145], ["O", 0.7995, 0.9765, 0.7991], ["O", 0.1779, 0.4634, 0.7602], ["O", 0.4778, 0.1126, 0.7947], ["Nd", 0.0679, 0.7912, 0.7464], ["O", 0.1682, 0.9085, 0.6461], ["Nd", 0.6424, 0.5525, 0.7467], ["Nd", 0.3341, 0.5463, 0.624], ["N", 0.3995, 0.069, 0.5951], ["O", 0.5141, 0.542, 0.7054], ["O", 0.623, 0.5161, 0.7932], ["O", 0.7278, 0.1245, 0.8552], ["Nd", 0.6109, 0.1374, 0.6254], ["Nd", 0.8568, 0.5667, 0.8078], ["Nd", 0.0173, 0.0219, 0.698], ["O", 0.1936, 0.3131, 0.6037], ["O", 0.0909, 0.3711, 0.8571], ["O", 0.8269, 0.705, 0.9602], ["N", 0.3611, 0.7741, 0.6425], ["Nd", 0.2446, 0.8083, 0.6122], ["O", 0.913, 0.3415, 0.7959], ["Nd", 0.6447, 0.5078, 0.6192], ["O", 0.7823, 0.1178, 0.6005], ["Nd", 0.8026, 0.7611, 0.8792], ["Nd", 0.2827, 0.8589, 0.8105], ["Nd", 0.9387, 0.8221, 0.6317], ["N", 0.0372, 0.5148, 0.9572], ["N", 0.5336, 0.6371, 0.5945], ["O", 0.261, 0.0811, 0.9239], ["O", 0.0244, 0.0142, 0.6021]]}, "structure_after_r2scan": {"lattice_angstrom": [[9.567, 5.524, 0.0], [-9.567, 5.524, 0.0], [0.0, 0.0, 49.875]], "sites_fractional": [["Ga", 0.0256, 0.5084, 0.566], ["Ga", 0.164, 0.8345, 0.5523], ["Ga", 0.9991, 0.0032, 0.5656], ["Ga", 0.1697, 0.3278, 0.5668], ["Ga", 0.3149, 0.6558, 0.5638], ["Ga", 0.3427, 0.1543, 0.5642], ["Ga", 0.4988, 0.5135, 0.5631], ["Ga", 0.6425, 0.8016, 0.5666], ["Ga", 0.4862, 0.0065, 0.5637], ["Ga", 0.6727, 0.3387, 0.5646], ["Ga", 0.8368, 0.6661, 0.5618], ["Ga", 0.8201, 0.1545, 0.5648], ["N", 0.1645, 0.6694, 0.5457], ["N", 0.3303, 0.9976, 0.5449], ["N", 0.173, 0.1636, 0.5521], ["N", 0.3256, 0.4956, 0.5497], ["N", 0.49, 0.832, 0.5535], ["N", 0.501, 0.3378, 0.5525], ["N", 0.6711, 0.6631, 0.5477], ["N", 0.8223, 0.9864, 0.5528], ["N", 0.6605, 0.1664, 0.5506], ["N", 0.8459, 0.5001, 0.5518], ["N", 0.9981, 0.8384, 0.5495], ["N", 0.9983, 0.325, 0.5531], ["Ga", 0.1663, 0.6646, 0.5082], ["Ga", 0.3353, 0.0019, 0.5075], ["Ga", 0.1681, 0.1668, 0.5122], ["Ga", 0.3317, 0.4984, 0.511], ["Ga", 0.4987, 0.8335, 0.5122], ["Ga", 0.5004, 0.3348, 0.512], ["Ga", 0.667, 0.6668, 0.5099], ["Ga", 0.8309, 0.9971, 0.5125], ["Ga", 0.6663, 0.1671, 0.5113], ["Ga", 0.8359, 0.4994, 0.5119], ["Ga", 0.9967, 0.8345, 0.5098], ["Ga", 0.0002, 0.332, 0.5125], ["N", 0.0, 0.5, 0.4976], ["N", 0.1667, 0.8333, 0.4976], ["N", 0.0, 0.0, 0.4976], ["N", 0.1667, 0.3333, 0.4976], ["N", 0.3333, 0.6667, 0.4976], ["N", 0.3333, 0.1667, 0.4976], ["N", 0.5, 0.5, 0.4976], ["N", 0.6667, 0.8333, 0.4976], ["N", 0.5, 0.0, 0.4976], ["N", 0.6667, 0.3333, 0.4976], ["N", 0.8333, 0.6667, 0.4976], ["N", 0.8333, 0.1667, 0.4976], ["Ga", 0.0, 0.5, 0.4584], ["Ga", 0.1667, 0.8333, 0.4584], ["Ga", 0.0, 0.0, 0.4584], ["Ga", 0.1667, 0.3333, 0.4584], ["Ga", 0.3333, 0.6667, 0.4584], ["Ga", 0.3333, 0.1667, 0.4584], ["Ga", 0.5, 0.5, 0.4584], ["Ga", 0.6667, 0.8333, 0.4584], ["Ga", 0.5, 0.0, 0.4584], ["Ga", 0.6667, 0.3333, 0.4584], ["Ga", 0.8333, 0.6667, 0.4584], ["Ga", 0.8333, 0.1667, 0.4584], ["N", 0.1667, 0.6667, 0.4456], ["N", 0.3333, 1.0, 0.4456], ["N", 0.1667, 0.1667, 0.4456], ["N", 0.3333, 0.5, 0.4456], ["N", 0.5, 0.8333, 0.4456], ["N", 0.5, 0.3333, 0.4456], ["N", 0.6667, 0.6667, 0.4456], ["N", 0.8333, 1.0, 0.4456], ["N", 0.6667, 0.1667, 0.4456], ["N", 0.8333, 0.5, 0.4456], ["N", 0.0, 0.8333, 0.4456], ["N", 1.0, 0.3333, 0.4456], ["Ga", 0.1667, 0.6667, 0.4063], ["Ga", 0.3333, 1.0, 0.4063], ["Ga", 0.1667, 0.1667, 0.4063], ["Ga", 0.3333, 0.5, 0.4063], ["Ga", 0.5, 0.8333, 0.4063], ["Ga", 0.5, 0.3333, 0.4063], ["Ga", 0.6667, 0.6667, 0.4063], ["Ga", 0.8333, 1.0, 0.4063], ["Ga", 0.6667, 0.1667, 0.4063], ["Ga", 0.8333, 0.5, 0.4063], ["Ga", 0.0, 0.8333, 0.4063], ["Ga", 1.0, 0.3333, 0.4063], ["N", 0.0, 0.5, 0.3935], ["N", 0.1667, 0.8333, 0.3935], ["N", 0.0, 0.0, 0.3935], ["N", 0.1667, 0.3333, 0.3935], ["N", 0.3333, 0.6667, 0.3935], ["N", 0.3333, 0.1667, 0.3935], ["N", 0.5, 0.5, 0.3935], ["N", 0.6667, 0.8333, 0.3935], ["N", 0.5, 0.0, 0.3935], ["N", 0.6667, 0.3333, 0.3935], ["N", 0.8333, 0.6667, 0.3935], ["N", 0.8333, 0.1667, 0.3935], ["Ga", 0.0, 0.5, 0.3543], ["Ga", 0.1667, 0.8333, 0.3543], ["Ga", 0.0, 0.0, 0.3543], ["Ga", 0.1667, 0.3333, 0.3543], ["Ga", 0.3333, 0.6667, 0.3543], ["Ga", 0.3333, 0.1667, 0.3543], ["Ga", 0.5, 0.5, 0.3543], ["Ga", 0.6667, 0.8333, 0.3543], ["Ga", 0.5, 0.0, 0.3543], ["Ga", 0.6667, 0.3333, 0.3543], ["Ga", 0.8333, 0.6667, 0.3543], ["Ga", 0.8333, 0.1667, 0.3543], ["N", 0.1667, 0.6667, 0.3414], ["N", 0.3333, 1.0, 0.3414], ["N", 0.1667, 0.1667, 0.3414], ["N", 0.3333, 0.5, 0.3414], ["N", 0.5, 0.8333, 0.3414], ["N", 0.5, 0.3333, 0.3414], ["N", 0.6667, 0.6667, 0.3414], ["N", 0.8333, 1.0, 0.3414], ["N", 0.6667, 0.1667, 0.3414], ["N", 0.8333, 0.5, 0.3414], ["N", 0.0, 0.8333, 0.3414], ["N", 1.0, 0.3333, 0.3414], ["H", 0.3333, 1.0, 0.321], ["H", 0.1667, 0.1667, 0.321], ["H", 0.3333, 0.5, 0.321], ["H", 0.5, 0.8333, 0.321], ["H", 0.6667, 0.6667, 0.321], ["H", 0.6667, 0.1667, 0.321], ["H", 0.8333, 0.5, 0.321], ["H", 0.0, 0.8333, 0.321], ["H", 1.0, 0.3333, 0.321], ["Ga", 0.0124, 0.5074, 0.9943], ["Ga", 0.166, 0.8331, 0.9997], ["Ga", 0.9998, 0.0034, 0.999], ["Ga", 0.1745, 0.3352, 0.9997], ["Ga", 0.3448, 0.665, 0.9994], ["Ga", 0.3346, 0.1655, 0.0074], ["Ga", 0.4997, 0.4967, 0.0004], ["Ga", 0.6691, 0.8364, 0.0072], ["Ga", 0.4997, 0.9973, 0.9975], ["Ga", 0.6693, 0.3329, 0.9961], ["Ga", 0.8344, 0.6726, 0.997], ["Ga", 0.8347, 0.1691, 0.9978], ["N", 0.176, 0.6696, 0.0115], ["N", 0.3352, 0.9983, 0.0128], ["N", 0.1679, 0.1663, 0.0137], ["N", 0.3374, 0.4995, 0.0139], ["N", 0.5023, 0.8364, 0.0137], ["N", 0.505, 0.3318, 0.013], ["N", 0.6679, 0.6671, 0.013], ["N", 0.8351, 0.0048, 0.0134], ["N", 0.6658, 0.1661, 0.0112], ["N", 0.8378, 0.5035, 0.0094], ["N", 0.9998, 0.8352, 0.0123], ["N", 0.0044, 0.3361, 0.0109], ["Ga", 0.1669, 0.6656, 0.0508], ["Ga", 0.3336, 0.9975, 0.0524], ["Ga", 0.165, 0.1669, 0.0528], ["Ga", 0.3333, 0.5, 0.0523], ["Ga", 0.4982, 0.8338, 0.0527], ["Ga", 0.5032, 0.3348, 0.0525], ["Ga", 0.6677, 0.6653, 0.0525], ["Ga", 0.8354, 0.0031, 0.0526], ["Ga", 0.6665, 0.1669, 0.0506], ["Ga", 0.8349, 0.5005, 0.0498], ["Ga", 0.9994, 0.8331, 0.0513], ["Ga", 0.0003, 0.3348, 0.0505], ["N", 0.0, 0.5, 0.0649], ["N", 0.1667, 0.8333, 0.0649], ["N", 0.0, 0.0, 0.0649], ["N", 0.1667, 0.3333, 0.0649], ["N", 0.3333, 0.6667, 0.0649], ["N", 0.3333, 0.1667, 0.0649], ["N", 0.5, 0.5, 0.0649], ["N", 0.6667, 0.8333, 0.0649], ["N", 0.5, 0.0, 0.0649], ["N", 0.6667, 0.3333, 0.0649], ["N", 0.8333, 0.6667, 0.0649], ["N", 0.8333, 0.1667, 0.0649], ["Ga", 0.0, 0.5, 0.1041], ["Ga", 0.1667, 0.8333, 0.1041], ["Ga", 0.0, 0.0, 0.1041], ["Ga", 0.1667, 0.3333, 0.1041], ["Ga", 0.3333, 0.6667, 0.1041], ["Ga", 0.3333, 0.1667, 0.1041], ["Ga", 0.5, 0.5, 0.1041], ["Ga", 0.6667, 0.8333, 0.1041], ["Ga", 0.5, 0.0, 0.1041], ["Ga", 0.6667, 0.3333, 0.1041], ["Ga", 0.8333, 0.6667, 0.1041], ["Ga", 0.8333, 0.1667, 0.1041], ["N", 0.1667, 0.6667, 0.117], ["N", 0.3333, 1.0, 0.117], ["N", 0.1667, 0.1667, 0.117], ["N", 0.3333, 0.5, 0.117], ["N", 0.5, 0.8333, 0.117], ["N", 0.5, 0.3333, 0.117], ["N", 0.6667, 0.6667, 0.117], ["N", 0.8333, 1.0, 0.117], ["N", 0.6667, 0.1667, 0.117], ["N", 0.8333, 0.5, 0.117], ["N", 0.0, 0.8333, 0.117], ["N", 1.0, 0.3333, 0.117], ["Ga", 0.1667, 0.6667, 0.1562], ["Ga", 0.3333, 1.0, 0.1562], ["Ga", 0.1667, 0.1667, 0.1562], ["Ga", 0.3333, 0.5, 0.1562], ["Ga", 0.5, 0.8333, 0.1562], ["Ga", 0.5, 0.3333, 0.1562], ["Ga", 0.6667, 0.6667, 0.1562], ["Ga", 0.8333, 1.0, 0.1562], ["Ga", 0.6667, 0.1667, 0.1562], ["Ga", 0.8333, 0.5, 0.1562], ["Ga", 0.0, 0.8333, 0.1562], ["Ga", 1.0, 0.3333, 0.1562], ["N", 0.0, 0.5, 0.1691], ["N", 0.1667, 0.8333, 0.1691], ["N", 0.0, 0.0, 0.1691], ["N", 0.1667, 0.3333, 0.1691], ["N", 0.3333, 0.6667, 0.1691], ["N", 0.3333, 0.1667, 0.1691], ["N", 0.5, 0.5, 0.1691], ["N", 0.6667, 0.8333, 0.1691], ["N", 0.5, 0.0, 0.1691], ["N", 0.6667, 0.3333, 0.1691], ["N", 0.8333, 0.6667, 0.1691], ["N", 0.8333, 0.1667, 0.1691], ["Ga", 0.0, 0.5, 0.2083], ["Ga", 0.1667, 0.8333, 0.2083], ["Ga", 0.0, 0.0, 0.2083], ["Ga", 0.1667, 0.3333, 0.2083], ["Ga", 0.3333, 0.6667, 0.2083], ["Ga", 0.3333, 0.1667, 0.2083], ["Ga", 0.5, 0.5, 0.2083], ["Ga", 0.6667, 0.8333, 0.2083], ["Ga", 0.5, 0.0, 0.2083], ["Ga", 0.6667, 0.3333, 0.2083], ["Ga", 0.8333, 0.6667, 0.2083], ["Ga", 0.8333, 0.1667, 0.2083], ["N", 0.1667, 0.6667, 0.2211], ["N", 0.3333, 1.0, 0.2211], ["N", 0.1667, 0.1667, 0.2211], ["N", 0.3333, 0.5, 0.2211], ["N", 0.5, 0.8333, 0.2211], ["N", 0.5, 0.3333, 0.2211], ["N", 0.6667, 0.6667, 0.2211], ["N", 0.8333, 1.0, 0.2211], ["N", 0.6667, 0.1667, 0.2211], ["N", 0.8333, 0.5, 0.2211], ["N", 0.0, 0.8333, 0.2211], ["N", 1.0, 0.3333, 0.2211], ["H", 0.3333, 1.0, 0.2416], ["H", 0.1667, 0.1667, 0.2416], ["H", 0.3333, 0.5, 0.2416], ["H", 0.5, 0.8333, 0.2416], ["H", 0.6667, 0.6667, 0.2416], ["H", 0.6667, 0.1667, 0.2416], ["H", 0.8333, 0.5, 0.2416], ["H", 0.0, 0.8333, 0.2416], ["H", 1.0, 0.3333, 0.2416], ["N", 0.8453, 0.7795, 0.7158], ["O", 0.8643, 0.5782, 0.7586], ["Nd", 0.8943, 0.1934, 0.8747], ["Nd", 0.2594, 0.1731, 0.6291], ["O", 0.1882, 0.3218, 0.9039], ["Nd", 0.2113, 0.3069, 0.7549], ["O", 0.1646, 0.8421, 0.9632], ["O", 0.0044, 0.1436, 0.7396], ["N", 0.7639, 0.6412, 0.6588], ["O", 0.6952, 0.3807, 0.7059], ["O", 0.008, 0.8414, 0.7907], ["Nd", 0.3465, 0.7344, 0.7417], ["O", 0.4022, 0.6755, 0.9641], ["N", 0.181, 0.5883, 0.5947], ["Nd", 0.6673, 0.1497, 0.6961], ["O", 0.6638, 0.3226, 0.959], ["O", 0.8489, 0.6816, 0.5982], ["O", 0.7012, 0.1746, 0.7516], ["O", 0.1138, 0.706, 0.7096], ["O", 0.9405, 0.7202, 0.9016], ["Nd", 0.7573, 0.9933, 0.7511], ["Nd", 0.602, 0.686, 0.9422], ["O", 0.4784, 0.9681, 0.9612], ["Nd", 0.8732, 0.6026, 0.6943], ["Nd", 0.0694, 0.6037, 0.873], ["O", 0.3824, 0.5564, 0.828], ["N", 0.8435, 0.3493, 0.9037], ["O", 0.676, 0.3886, 0.8289], ["Nd", 0.64, 0.3162, 0.8724], ["N", 0.2835, 0.87, 0.7645], ["Nd", 0.8476, 0.5187, 0.9357], ["O", 0.9902, 0.0252, 0.9638], ["O", 0.8554, 0.9542, 0.656], ["O", 0.4879, 0.9035, 0.8255], ["O", 0.7917, 0.7777, 0.8329], ["Nd", 0.5868, 0.7571, 0.8077], ["Nd", 0.6795, 0.7774, 0.6846], ["Nd", 0.2885, 0.9033, 0.6835], ["O", 0.1883, 0.2661, 0.799], ["Nd", 0.4514, 0.35, 0.8145], ["Nd", 0.6441, 0.133, 0.9335], ["O", 0.7641, 0.0064, 0.7045], ["Nd", 0.9953, 0.0045, 0.8157], ["Nd", 0.6796, 0.1666, 0.8074], ["O", 0.416, 0.3204, 0.8604], ["N", 0.5623, 0.7592, 0.76], ["Nd", 0.9397, 0.1611, 0.6338], ["Nd", 0.3606, 0.328, 0.9334], ["Nd", 0.2299, 0.121, 0.8748], ["Nd", 0.0313, 0.3214, 0.9387], ["Nd", 0.0449, 0.9053, 0.9369], ["Nd", 0.2773, 0.7448, 0.9401], ["Nd", 0.4319, 0.1024, 0.749], ["Nd", 0.9111, 0.4021, 0.7534], ["Nd", 0.1467, 0.4709, 0.8126], ["O", 0.1017, 0.6574, 0.8278], ["Nd", 0.3404, 0.5093, 0.876], ["N", 0.5225, 0.5439, 0.9076], ["Nd", 0.4823, 0.3564, 0.6903], ["O", 0.673, 0.347, 0.602], ["O", 0.5031, 0.1091, 0.8942], ["O", 0.7855, 0.2061, 0.6567], ["O", 0.199, 0.0157, 0.7166], ["O", 0.829, 0.1712, 0.9612], ["O", 0.4814, 0.1427, 0.6683], ["O", 0.9901, 0.0411, 0.8641], ["N", 0.7123, 0.955, 0.8946], ["O", 0.4202, 0.3198, 0.7397], ["O", 0.2067, 0.3351, 0.964], ["Nd", 0.5126, 0.9306, 0.8723], ["O", 0.1293, 0.1846, 0.6625], ["O", 0.4296, 0.3927, 0.6441], ["O", 0.2034, 0.0178, 0.8349], ["N", 0.2885, 0.7019, 0.8923], ["O", 0.5148, 0.485, 0.9649], ["O", 0.4618, 0.9534, 0.7155], ["O", 0.7885, 0.0151, 0.7987], ["O", 0.1623, 0.489, 0.7599], ["O", 0.4654, 0.1526, 0.7944], ["Nd", 0.0596, 0.8197, 0.746], ["O", 0.1595, 0.9164, 0.646], ["Nd", 0.6323, 0.5926, 0.7461], ["Nd", 0.3353, 0.5573, 0.6244], ["N", 0.3962, 0.0664, 0.5958], ["O", 0.5194, 0.5665, 0.7047], ["O", 0.618, 0.5564, 0.7927], ["O", 0.7042, 0.1641, 0.8527], ["Nd", 0.6079, 0.1496, 0.6256], ["Nd", 0.8439, 0.6009, 0.8056], ["Nd", 0.0053, 0.039, 0.699], ["O", 0.1946, 0.3221, 0.6043], ["O", 0.0856, 0.4132, 0.8566], ["O", 0.8218, 0.6957, 0.9604], ["N", 0.3597, 0.7813, 0.6453], ["Nd", 0.246, 0.8184, 0.6148], ["O", 0.8999, 0.3792, 0.7965], ["Nd", 0.6438, 0.5214, 0.621], ["O", 0.7764, 0.1252, 0.6008], ["Nd", 0.8111, 0.8206, 0.8771], ["Nd", 0.274, 0.8906, 0.8107], ["Nd", 0.9354, 0.8361, 0.6323], ["N", 0.0429, 0.5266, 0.9563], ["N", 0.5335, 0.6389, 0.5951], ["O", 0.2383, 0.0892, 0.92], ["O", 0.0195, 0.0262, 0.6028]]}, "definitions": "The barrier for holes is the channel's valence edge less the insulator's, and that for electrons is the insulator's conduction edge less the channel's. By our own rule, the glass's valence edge passes over one filled level for every 20 anions, which in oxides usually puts it 0.2 to 0.7 eV under the highest, and with nitrogen can put it further. Its conduction edge passes over up to as many empty levels that are spread over fewer than ten atoms.", "notes_on_the_results": {"caveats": ["Half or more of this design's stacks partly crystallised, so its mean barriers aren't those of a wholly amorphous insulator."]}, "run_times": ["r²SCAN and HSE06 on the channel's crystal in our DFT code (4 atoms): 11 s on 16 vCPUs (Intel Xeon).", "melt, quench and vibrations of the glass with PET-MAD, 6 runs (97 atoms): 1,545 to 2,560 s each on 4 vCPUs (AMD EPYC).", "r²SCAN relaxation of the glass in our DFT code, 6 runs (97 atoms): 160 to 1,041 s each on 16 vCPUs (AMD EPYC, Intel Xeon).", "levels of the glass in our DFT code, once with HSE06 and twice with dielectric-dependent PBE0, 6 runs (97 atoms): 299 to 508 s each on 16 vCPUs (AMD EPYC).", "melt and quench of the insulator on the channel with PET-MAD, 10 runs (273 atoms): 1,044 to 17,045 s each on 16 vCPUs (AMD EPYC, Intel Xeon).", "r²SCAN relaxation of the stack in our DFT code, 10 runs (363 atoms): 685 to 1,256 s each on 16 vCPUs (AMD EPYC, Intel Xeon)."]}